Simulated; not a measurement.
{"formula": "Ba2IrN2", "space_group": "I4/mmm", "property": "orbital make-up of the electronic states", "method": {"name": "r²SCAN, with Löwdin's projections of the states", "program": "our DFT code", "known_error": "In our tests on 61 crystals, our DFT code and VASP agreed within 0.05 eV on a centre and 1 point on a share nine times in ten, but another choice of orbitals often changes a share by 10 to 60% of itself, and typically moves a centre by 0.1 eV, or by 0.3 for an early metal's d and 0.7 for a metal's p."}, "notes": ["Our DFT code projects the states on free atoms' orbitals, made orthogonal by Löwdin's method, and our own script averages over energy, so counts and shares are approximate.", "A shell's centre is the mean energy of the middle 80% of its filled states, over all its element's atoms, and its marks are the means around their 10% and 90% points. Its count includes its share of the bonds, so a formally empty shell has one too.", "What a shell has below the lowest energy that is counted, as in the 2s bands of N, O and F, is left out, so its count can be short.", "Energies are from the Fermi level, and states are counted down to −12 eV, or −17 for Ba 5p. A shell may have gaps between its marks, so its centre is a mean and needn't be a level. Weight in a distant band can pull a mark far out, and the centre too.", "Densities of states are of both spins, and are converged to about 5%, except beside narrow peaks and in dips. Those at the Fermi level are averaged over about 0.1 eV, so beside a steep edge they take in its tail.", "The rest of the states lies in shells that aren't named, such as most elements' outer s, or in no orbital, as between the atoms. Most metals' empty p shells aren't projected on, so their neighbours' counts and shares take in part of that weight.", "The empty d shell of Ba is projected on for the shares, and not for the counts.", "The d shell of Ba is wide enough to take in part of the neighbours' states, so its weight at the Fermi level can be too high.", "These states are calculated without spin–orbit coupling, which would split Ba 5p and Ir 5d."], "caution": "The crystal's structure or ground state is in some doubt; see the notes after the results.", "values": {"filled_shells": {"Ba 5p": {"electrons_per_atom": 6.0, "centre_eV": -13.58, "lower_mark_eV": -14.5, "upper_mark_eV": -12.9}, "Ir 5d": {"electrons_per_atom": 7.4, "centre_eV": -3.57, "lower_mark_eV": -5.7, "upper_mark_eV": -1.9}, "N 2p": {"electrons_per_atom": 4.3, "centre_eV": -3.67, "lower_mark_eV": -5.8, "upper_mark_eV": -2.2}}, "states_at_the_fermi_level_per_eV_per_atom": 0.59, "mean_states_per_eV_per_atom_in_ranges_from_the_fermi_level": {"−1.5 to 0 eV": 0.13, "−0.3 to 0 eV": 0.57, "0 to 0.3 eV": 0.94, "0 to 1.5 eV": 0.53}, "shares_at_the_fermi_level_percent": {"Ba 5d": 35, "Ir 5d": 32, "N 2p": 27, "the rest": 6}, "states_at_the_fermi_level_per_eV_per_atom_of_its_element": {"Ba 5d": 0.52, "Ir 5d": 0.97, "N 2p": 0.4}}, "structure": {"cell": {"a": 4.19, "c": 12.852}, "sites": [["Ba", "4e", 0, 0, 0.3592], ["Ir", "2a", 0, 0, 0], ["N", "4e", 0, 0, 0.1426]], "relaxed_in": "r²SCAN", "starting_structure": "a calculated one, made by putting other elements into a structure from the Materials Project or the Crystallography Open Database and relaxing it with the learned potential PET-OMat"}, "ground_state": {"method": "r²SCAN", "program": "our DFT code", "energy_above_hull_meV_per_atom": 33, "magnetic_order": "ferromagnetic"}, "notes_on_the_results": {"notes": ["Within 1.5 eV of the Fermi level the density of states, per eV and atom and averaged over about 0.1 eV, is highest (1.12) at +0.25 eV. It stays above half of that from −0.18 to +0.68 eV. Unaveraged, it is under 0.002, as in a gap or a very light band, from about −1.88 to −0.48 eV.", "The remaining notes are on the crystal's structure and ground state.", "DFT often gives a metal weak moments that the real one lacks, so this one's may not be real."]}, "run_times": {"this_property": ["Our DFT code, r²SCAN single point with density of states, 2 runs (5 atoms, 9×9×9 k-mesh, 17×17×17 k-mesh for the density of states, spin-polarised): 24 s each on 16 vCPUs (AMD EPYC).", "Of these, the runs added for the analysis of the shells (methods run: r²SCAN) used 6.4 vCPU-minutes.", "Of these, the runs added for the analysis of the Fermi level (methods run: r²SCAN) used 6.4 vCPU-minutes.", "A calculation may also rest on runs that weren't added for it."]}}